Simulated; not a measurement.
{"formula": "Sc3CuO", "space_group": "Cmcm", "property": "Raman spectrum", "method": {"name": "harmonic modes at Γ, from force constants by perturbation theory in r²SCAN", "program": "The DFT code, with our own scripts for the modes and their symmetries", "known_error": "In our tests on 8 metals, half of 23 measured Raman lines were met within 2.1%, but three were 13 to 15% off."}, "notes": ["The lines' areas aren't calculated.", "The k-points can move a metal's low modes far: in our tests a denser mesh raised one by half in one metal, and made a large imaginary one real in another.", "The remaining notes are on the crystal's structure and ground state.", "r²SCAN binds monovalent Cu in oxides too weakly against divalent Cu and the metal, by about 0.1 eV for each Cu atom in our test against measurement. So it makes Cu₂O unstable against CuO and Cu, though the real one is stable."], "caution": "Some of these results are doubtful; see the notes after them.", "structure": {"cell": {"a": 3.29, "b": 11.266, "c": 8.659}, "sites": [["Sc", "4c", 0, 0.0579, 0.25], ["Sc", "8f", 0, 0.3713, 0.06], ["Cu", "4c", 0, 0.7477, 0.25], ["O", "4a", 0, 0, 0]], "relaxed_in": "r²SCAN", "starting_structure": "a calculated one from the Alexandria database"}, "values": {"lines_allowed_by_symmetry": 12, "strongest_line_cm-1": null, "strongest_line_percent_of_area": null, "strongest_line_efficiency_1e-9_per_cm_per_sr": null, "total_efficiency_1e-9_per_cm_per_sr": null, "lines": [{"frequency_cm-1": 114, "symmetry": "B1g", "kinetic_energy_and_motion": "Cu 66%, Sc 34%"}, {"frequency_cm-1": 129, "symmetry": "Ag", "kinetic_energy_and_motion": "Cu 73%, Sc 27%"}, {"frequency_cm-1": 129, "symmetry": "B3g", "kinetic_energy_and_motion": "Cu 74%, Sc 26%"}, {"frequency_cm-1": 166, "symmetry": "Ag", "kinetic_energy_and_motion": "Sc 81%, Cu 19%"}, {"frequency_cm-1": 169, "symmetry": "B2g", "kinetic_energy_and_motion": "Sc 100%"}, {"frequency_cm-1": 180, "symmetry": "B1g", "kinetic_energy_and_motion": "Sc 71%, Cu 29%"}, {"frequency_cm-1": 186, "symmetry": "B3g", "kinetic_energy_and_motion": "Sc 76%, Cu 24%"}, {"frequency_cm-1": 213, "symmetry": "B3g", "kinetic_energy_and_motion": "Sc 98%"}, {"frequency_cm-1": 232, "symmetry": "B1g", "kinetic_energy_and_motion": "Sc 95%"}, {"frequency_cm-1": 255, "symmetry": "Ag", "kinetic_energy_and_motion": "Sc 93%"}, {"frequency_cm-1": 283, "symmetry": "Ag", "kinetic_energy_and_motion": "Sc 99%"}, {"frequency_cm-1": 285, "symmetry": "B3g", "kinetic_energy_and_motion": "Sc 100%"}], "optical_modes_by_where_symmetry_allows_them": {"Raman": "4Ag + 3B1g + B2g + 4B3g", "infrared": "5B1u + 5B2u + 3B3u", "neither Raman nor infrared": "2Au"}}, "ground_state": {"method": "r²SCAN", "program": "dft", "energy_above_hull_meV_per_atom": 60, "magnetic_order": "none"}, "notes_on_the_results": {"notes": ["In r²SCAN the crystal has no gap, so any laser would be in resonance.", "A separate calculation of its harmonic spectrum, by frozen waves, found no imaginary mode at its own wavevectors.", "The remaining notes are on the crystal's structure and ground state.", "The crystal lies 60 meV per atom above another structure of this formula, one from our own calculations in space group R-3c."]}, "run_times": {"this_property": ["r²SCAN DFPT Γ-point phonons with their ground state (10 atoms, 600 k-points): 18 min on 16 vCPUs (AMD EPYC)."]}}